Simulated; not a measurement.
{"formula": "CsRbIrF6", "space_group": "P312", "property": "relaxed structure and formation energy", "method": {"name": "r²SCAN", "program": "Our DFT code, and our DFT code for spin–orbit coupling, in r²SCAN's locally collinear form", "known_error": "On oxides and halides in our tests, it missed measured formation enthalpies by 0.07 eV per atom and volumes by 1% on average. Its competing phases and elements may have used any of our builds. Put on one zero, their energies agreed within 0.13 meV per atom in nine of ten, but about one magnetic run in fifty ended in another state."}, "notes": ["A learned potential took the relaxation's first steps, and DFT finished it. No distortion of lower symmetry was looked for, except any that an order of spins or orbitals brings, so the crystal may be unstable against one.", "The values with spin–orbit coupling rest on a further run, with no atom moved and the spins started along c. All the others leave it out. In our tests on six compounds, our DFT code and VASP differed by 0.01 eV per atom on average in the coupling's effect on the formation energy.", "The hull is built from a list of measured and predicted phases of these elements, in the same method. Most of those were relaxed by a learned potential and then loosely by DFT, which in a few left the potential's cell as it was.", "In our tests the cohesive energies of 22 transition metals missed by 0.4 eV per atom on average, and a compound carries its elements' errors in proportion.", "The formation energy is relative to bcc Cs, bcc Rb, fcc Ir and F₂ molecules.", "Our list of phases has no other structure of this formula, so none was compared.", "The magnetic orders were compared without spin–orbit coupling, which is strong on Ir, and can change which is lowest.", "r²SCAN can choose the wrong magnetic order, or give one to a crystal that really has none."], "caution": "Some of these results are doubtful; see the notes after them.", "structure": {"cell": {"a": 6.514, "c": 5.667}, "sites": [["Cs", "1a", 0, 0, 0], ["Rb", "1d", "1/3", "2/3", 0.5], ["Ir", "1f", "2/3", "1/3", 0.5], ["F", "6l", 0.4206, 0.089, 0.6974]], "relaxed_in": "r²SCAN", "before_relaxation": {"source": "a calculated one from the Alexandria database", "space_group": "P312", "cell": {"a": 6.619, "c": 5.551}, "sites": [["Cs", "1a", 0, 0, 0], ["Rb", "1d", "1/3", "2/3", 0.5], ["Ir", "1f", "2/3", "1/3", 0.5], ["F", "6l", 0.4201, 0.0879, 0.7017]]}}, "values": {"formation_energy_eV_per_atom": -2.37, "energy_above_hull_meV_per_atom": 70, "cohesive_energy_eV_per_atom": 3.91, "band_gap_eV": 0.57, "gap_is_direct": true, "least_direct_gap_eV": 0.57, "density_g_per_cm3": 4.18, "volume_Å3_per_atom": 23.14, "magnetic_order": "ferromagnetic", "kind_of_order_is_decided_in_this_method": false, "net_moment_μB_per_formula_unit": 1.0, "formation_energy_with_spin_orbit_eV_per_atom": -2.41, "band_gap_with_spin_orbit_eV": 0.82, "dimensions_of_bonding": 3, "is_polar": false, "nearest_neighbours_Å": {"Ir–F": 1.95, "Rb–F": 2.75, "Cs–F": 3.03}, "neighbours": {"Cs": "6 F at 3.03 Å [CsF₆ octahedron, angles 77 to 104°]", "Rb": "6 F at 2.75 Å", "Ir": "6 F at 1.95 Å [IrF₆ octahedron]", "F": "1 Ir at 1.95 Å, 1 Rb at 2.75 Å and 1 Cs at 3.03 Å"}, "shortest_distances_of_other_pairs_Å": {"Rb–Ir": 3.76}, "lowest_mixture_of_other_formulas": [{"formula": "Cs2IrF6", "space_group": "P-3m1", "share_of_atoms": 0.5, "formation_energy_eV_per_atom": -2.447, "structure_is_from": "the Materials Project"}, {"formula": "Rb2IrF6", "space_group": "P-3m1", "share_of_atoms": 0.5, "formation_energy_eV_per_atom": -2.434, "structure_is_from": "the Materials Project"}], "energy_above_that_mixture_meV_per_atom": 70}, "notes_on_the_results": {"notes": ["Another state ties with parallel spins, which are shown by convention.", "The lowest orders that were compared lie within 1 meV per magnetic atom of each other, so in this method the crystal would order only below about 10 K, if at all, unless other pairs of spins couple more strongly.", "The magnetic order is undecided, since the lowest states are too close to rank with confidence.", "The gap depends on the order: in r²SCAN and on the same k-points, another state, with opposed spins and no net moment, has a gap that is 0.07 eV wider.", "The band gap is direct, at a point near k = (0, 0, 0.05). Both edges of the gap belong to the minority spin. The valence bands are as high at M, to within 0.01 eV. Here k is in the reciprocal axes of the conventional cell.", "Without a U, the gap in r²SCAN of a compound with moments on an open d shell can be several times too narrow.", "Spin–orbit coupling takes its largest spin moment from 0.53 to 0.07 μB.", "The two runs' gaps are 0.84 eV with the coupling and 0.60 eV without it, and the gap that is given adds that change to the ground state's own.", "With spin–orbit coupling, Ir's spin density can point many ways within each atom, and r²SCAN has no unique form for that. The run with it takes the locally collinear form, which follows the spin's direction at each point. The gap and Ir's spin can depend strongly on that choice, and on the code. The projected form, which is our DFT code's default and takes only the spin along one axis, tends to give narrower gaps, and the multicollinear form wider ones. None is known to be the most accurate. We haven't tested this form's energies or densities of states against another code."]}, "run_times": {"relaxation_and_ground_state": ["The learned potential PET-MAD, first guess at the structure, which DFT may not use (9 atoms): 8 s on 4 vCPUs (Intel Xeon).", "Our DFT code, r²SCAN single point, 7 runs: from 7 s (9 atoms, 80 k-points, light settings) to 37 s (9 atoms, 288 k-points, spin-polarised) on 4 vCPUs (Intel Xeon), summing to 2.2 min.", "Our DFT code, r²SCAN single point, 3 runs (18 atoms, spin-polarised): from 8 s (48 k-points, light settings) to 28 s (144 k-points) on 16 vCPUs (Intel Xeon), summing to 44 s.", "Our DFT code, r²SCAN relaxation (9 atoms, 96 k-points, spin-polarised, 5 steps): 15 s on 16 vCPUs (Intel Xeon).", "Our DFT code, r²SCAN single point with band energies, 2 runs (9 atoms, 288 k-points, spin-polarised): 15 s (bands at 15 k-points) and 33 s (bands at 82 k-points) on 16 vCPUs (Intel Xeon).", "Our DFT code, r²SCAN single point with band energies (9 atoms, 288 k-points, bands at 6 k-points, spin-polarised): 66 s on 4 vCPUs (Intel Xeon).", "Our DFT code, r²SCAN single point with band energies (9 atoms, 80 k-points, bands at 14 k-points, spin-polarised): 33 s on 4 vCPUs (Intel Xeon).", "Our DFT code, r²SCAN+SOC single point with band energies (9 atoms, 80 k-points, bands at 14 k-points, with a search for the band edges over many further k-points): 1.9 min on 4 vCPUs (Intel Xeon).", "Together these used 52 vCPU-minutes."]}}